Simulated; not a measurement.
{"formula": "Li2PoS3", "space_group": "P2_1/c", "property": "orbital make-up of the electronic states", "method": {"name": "r²SCAN, with Löwdin's projections of the states", "program": "our DFT code", "known_error": "In our tests on 61 crystals, our DFT code and VASP agreed within 0.05 eV on a centre and 1 point on a share nine times in ten, but another choice of orbitals often changes a share by 10 to 60% of itself, and typically moves a centre by 0.1 eV, or by 0.3 for an early metal's d and 0.7 for a metal's p."}, "notes": ["Our DFT code projects the states on free atoms' orbitals, made orthogonal by Löwdin's method, and our own script averages over energy, so counts and shares are approximate.", "A shell's centre is the mean energy of the middle 80% of its filled states, over all its element's atoms, and its marks are the means around their 10% and 90% points. Its count includes its share of the bonds, so a formally empty shell has one too.", "Energies are from the valence-band top, and states are counted down to −17 eV. A shell may have gaps between its marks, so its centre is a mean and needn't be a level. Weight in a distant band can pull a mark far out, and the centre too.", "The shares of the highest filled and the lowest empty state are means over any states that are degenerate with them. Those within 0.3 eV can differ, since a flatter band nearby can outweigh that state.", "The rest of the states lies in shells that aren't named, such as most elements' outer s, or in no orbital, as between the atoms. Most metals' empty p shells aren't projected on, so their neighbours' counts and shares take in part of that weight.", "These states are calculated without spin–orbit coupling, which would split Po 6p, and could mix or swap the make-up of the band edges.", "The remaining notes are on the crystal's structure and ground state.", "Nearly all the compounds of Po from which the hull is built are copies of like elements' compounds, so a missing competing phase is likelier than usual.", "The ground state's two gaps alone don't show whether spin–orbit coupling has inverted the bands.", "Without spin–orbit coupling, the gap in r²SCAN of a compound of Pb, Bi or Po can be far wider than the real one, as it is in PbTe and Bi₂Te₃.", "With spin–orbit coupling a gap in r²SCAN is usually too narrow, unless the bands are inverted, so it needn't be nearer the real one than the gap without."], "values": {"filled_shells": {"Po 6p": {"electrons_per_atom": 2.9, "centre_eV": null, "lower_mark_eV": null, "upper_mark_eV": -2.2}, "S 3p": {"electrons_per_atom": 4.9, "centre_eV": -1.85, "lower_mark_eV": -4.4, "upper_mark_eV": -0.6}}, "shares_within_0.3_eV_of_the_valence_band_top_percent": {"S 3p": 86, "Po 6p": 4, "the rest": 10}, "shares_within_0.3_eV_of_the_conduction_band_bottom_percent": {"Po 6p": 55, "S 3p": 30, "the rest": 16}, "shares_of_the_highest_filled_state_percent": {"S 3p": 83, "Po 6p": 4, "the rest": 13}, "shares_of_the_lowest_empty_state_percent": {"Po 6p": 55, "S 3p": 30, "the rest": 15}}, "structure": {"cell": {"a": 5.404, "b": 11.68, "c": 7.892, "beta": 91.13}, "sites": [["Li", "4e", 0.2416, 0.095, 0.3836], ["Li", "4e", 0.2538, 0.7288, 0.3453], ["Po", "4e", 0.2666, 0.0813, 0.8304], ["S", "4e", 0.2391, 0.2512, 0.1305], ["S", "4e", 0.2547, 0.575, 0.121], ["S", "4e", 0.2624, 0.5961, 0.6174]], "relaxed_in": "r²SCAN", "starting_structure": "a guess, made by putting other elements into another crystal's structure, with its cell estimated from like compounds, by learned potentials and a fit to DFT's volumes"}, "ground_state": {"method": "r²SCAN", "program": "our DFT code", "energy_above_hull_meV_per_atom": 0, "magnetic_order": "none"}, "notes_on_the_results": {"notes": ["Part of Po 6p lies far down, among the s bands, which pull its lower mark down to −11.9 eV, and can pull its centre too, which comes out at −4.95 eV, so neither is given as a value."]}, "run_times": {"this_property": ["Our DFT code, r²SCAN single point with density of states (24 atoms, 60 k-points, 350-point k-mesh for the density of states): 59 s on 16 vCPUs (Intel Xeon)."]}}